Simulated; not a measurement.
{"step": "AlH2(Me-amd)* → AlH2* + Me-amd*", "abbreviations": {"Me-amd": "N,N'-dimethylacetamidinate, C4H9N2"}, "face": "Ni(111)", "about": "Part of a network of reactions for the thermal atomic layer deposition of Ni on itself. The slab was cut from the crystal at rev-vdW-DF2's lattice (a = 3.497 Å), and is 6.1 Å thick, with its lowest 50% of atoms held. It's a magnet in rev-vdW-DF2, with up to 0.7 μB on an atom, and the learned potentials that proposed its structures take no spin. In rev-vdW-DF2's tests of this slab with Cl, CO and an adatom, a finer k-mesh than the energies' moved an energy of adsorption by up to 0.01 eV (0.8%), a wider cell (where the site was the same) by 0.007 eV (0.4%), and more held layers by 0.01 eV (0.6%), where the percentages are of those energies' mean size. r²SCAN+rVV10 makes the clean slab a stronger magnet than rev-vdW-DF2 does (0.81 μB an atom against 0.65), and can stand apart on it: counted from CH₄ and H₂, it puts a C atom 0.48 eV higher, against at most 0.13 on the pure metals without spin.", "method": "Plane-wave PAW DFT in our DFT code. rev-vdW-DF2 made the structures and vibrations, from starts that learned potentials proposed, and r²SCAN+rVV10, optB88-vdW and RPBE are single points on those structures. optB88-vdW is close kin to rev-vdW-DF2, so their agreement shows little, and RPBE has no dispersion, so it binds large fragments too weakly. A star marks what is adsorbed. Each fragment is alone in its cell on a clean face, where a film that grows is crowded and rough. Energies are electronic, with no zero-point energy unless they say so. The slab is Ni64, with its lowest 32 atoms held, in a cell of 0.85 nm² by 25 Å, with a dipole correction. Its k-mesh is 2×2 shifted for structures and 3×3 shifted for energies, which are extrapolated from a Gaussian smearing of 0.2 eV. Each energy had a search for lower electronic states. rev-vdW-DF2's also tested for a magnet, and the other methods have spin only where it found one. Wavenumbers are with the slab held still, so by the reduced mass the stretch of a bond to one of its atoms is too low, by up to about half where that atom is much the lighter. Reactants and products are each at their lowest found, and apart, from runs that aren't among those timed here. Free molecules and solids were relaxed in rev-vdW-DF2 too, in cells and meshes of their own, and each method has one cutoff for them and the slab. Atoms count as bonded within 1.22 times the sum of their covalent radii plus 0.1 Å, and hollows of different stacking aren't told apart.", "search": "The learned potential PET-MAD began 64 scans, and refined the lowest. Another learned potential climbed from 32 copies of the lowest tops. DFT tried 4 of the lowest paths, and a lower one may exist. Moves between sites and conformers are taken to be faster than the step. One calculator jumped between all these structures, which is the likely cause of any warning on its trajectory's energy.", "known_errors": ["Against 15 barriers of small molecules on Ru, Rh, Ir and NiAl, derived from measurements (three are those of functionals that match molecular beams, one of them RPBE), the mean absolute error was 0.41 eV (46% of the mean size) in rev-vdW-DF2, 0.50 (55%) in r²SCAN+rVV10, 0.35 (39%) in optB88-vdW and 0.16 (18%) in RPBE. On average rev-vdW-DF2 put the 7 from the gas 0.56 eV (77%) too low, the 5 splittings on the surface 0.29 eV (31%) too low and the 3 recombinations 0.28 eV (22%) too high. In rev-vdW-DF2, 29 differences between them of over 0.2 eV (0.87 on average) were 58% off, and 86% had the right sign. So rev-vdW-DF2 missed our pass mark (0.2 eV and 25%, with differences under 50% off and 85% right in sign). RPBE met it. Trends between faces are barely tested. No measured case had a halogen, a precursor or a large ligand, or was on Mo or a silicide.", "In all 26 whole reactions that were checked against tabulated enthalpies (of metal halides, carbonyls and RuO₄), all four methods put the way from the gaseous precursor to the film too far uphill, by a mean 1.6 to 1.9 eV a molecule (47% to 57% of the mean size). Their spread doesn't show this error, and how it's shared among the steps is unknown.", "A random 162 steps were searched again on PET-MAD alone, about three times as hard and from another seed. In rev-vdW-DF2 its top was over 0.1 eV lower (about 14% of a typical barrier) in 24, and that much higher in 11. Only 10 of the lower ones were converged saddles that lead to the products, and those were at most 0.5 eV lower.", "As a test of the program alone, VASP made r²SCAN+rVV10 single points on the same structures for 1099 steps of smaller fragments without spin. Its barriers differed from our DFT code's by a mean 0.004 eV (0.6% of their mean size), and by at most 0.03."], "outcome": "The top is a saddle that was converged on DFT's forces, with a negative curvature along its mode. DFT relaxations from its two sides gave the structures before and after it. Those could stop at 0.05 eV/Å, so either may be a shelf and no true minimum.", "top_above_the_reactants_eV": {"rev-vdW-DF2": 0.84, "r²SCAN+rVV10": 0.95, "optB88-vdW": 0.88, "RPBE": 1.26, "range": "0.42 eV, 43% of their mean size (0.11 eV without RPBE)"}, "top_above_the_free_molecule_eV": {"rev-vdW-DF2": -1.28, "r²SCAN+rVV10": -1.48, "optB88-vdW": -1.22, "RPBE": 0.57, "range": "2.05 eV, 180% of their mean size (0.26 eV without RPBE)", "signs": "differ, but only by RPBE's"}, "rates": {"about": "By transition-state theory, at kT/h over the highest in free energy of the top and the two sides, with no tunnelling, diffusion or count of equivalent paths. Where two fragments meet, a constant is per site, and is to be multiplied by both coverages. The adsorbate's atoms vibrate harmonically on a rigid slab, with imaginary modes and those under 50 cm⁻¹ raised to that, which understates the entropy of what is loosely bound.", "°C": [200, 300, 400], "forward": {"rev-vdW-DF2_zero_point_change_to_the_top_eV": -0.08, "rev-vdW-DF2_prefactor_over_the_top_at_300_°C_per_s": "6.7e+12", "log10_rate_constant_per_s": {"rev-vdW-DF2": [4.6, 6.1, 7.1], "r²SCAN+rVV10": [3.4, 5.1, 6.3], "optB88-vdW": [4.2, 5.8, 6.9], "RPBE": [0.1, 2.4, 4.0], "range": [4.5, 3.7, 3.1], "range_without_RPBE": [1.2, 1.0, 0.8]}}, "from_the_gas": {"about": "Of an ideal gas that is trapped at every collision, and then either leaves or takes this step, on 15 sites a nm².", "collisions_per_site_and_s_at_10_Pa": [7600.0, 6900.0, 6300.0], "log10_chance_per_collision": {"rev-vdW-DF2": [0.0, 0.0, 0.0], "r²SCAN+rVV10": [0.0, 0.0, 0.0], "optB88-vdW": [0.0, 0.0, 0.0], "RPBE": [-12.6, -11.5, -10.7], "range": [12.6, 11.5, 10.7], "range_without_RPBE": [0.0, 0.0, 0.0]}}}, "in_rev-vdW-DF2": {"apart": {"AlH2(Me-amd)*": "Al to 3 Ni; N to 1 Ni; H to 1 Ni (×2)", "Me-amd*": "N to 1 Ni; N to 2 Ni"}, "along_the_path": {"before": {"eV_against_the_top_on_the_structures_mesh": -0.82, "parting_Al1–N12_Å": 1.85, "bonded": "Al to 3 Ni; N to 1 Ni; H to 1 Ni (×2)"}, "top": {"eV_against_the_top_on_the_structures_mesh": 0.0, "parting_Al1–N12_Å": 2.47, "bonded": "Al to 3 Ni; N to 1 Ni (×2); H to 1 Ni (×2)"}, "after": {"eV_against_the_top_on_the_structures_mesh": -1.11, "parting_Al1–N12_Å": 3.68, "bonded": "Al to 3 Ni; N to 1 Ni (×2); H to 3 Ni (×2)"}}, "at_the_top": {"bonds_to_the_slab_Å": {"Al1–Ni(s)": [2.25, 2.37, 2.43], "N6–Ni(s)": [1.93], "N12–Ni(s)": [2.07], "H17–Ni(s)": [1.59], "H18–Ni(s)": [1.6]}, "own_bonds_Å": {"C2–N6": 1.47, "N6–C7": 1.32, "C7–C8": 1.51, "Al1–N12": 2.47, "C7–N12": 1.38, "N12–C13": 1.48, "Al1–H17": 1.83, "Al1–H18": 1.8}, "bader_charge_e": 0.24, "bader_charges_e": {"Al1": 1.69, "C2": 0.32, "N6": -1.1, "C7": 0.97, "C8": 0.01, "N12": -1.14, "C13": 0.29}, "work_function_eV": {"clean": 5.33, "with_it": 3.55}, "d_band_centre_of_the_bonded_atoms_when_clean_eV": -1.46, "moment_of_the_cell_μB": {"clean": 41.45, "with_it": 40.18}, "largest_move_of_a_slab_atom_Å": 0.26, "wavenumbers_cm-1": "145i 64 79 98 100 124 159 177 197 219 230 260 281 292 306 351 384 428 513 533 588 756 787 859 932 999 1011 1068 1081 1094 1116 1121 1296 1347 1351 1365 1372 1394 1405 1415 1419 1432 1436 1458 1517 2886 2891 2938 2941 2953 2961 2969 3009 3070", "structure_Å": "Al1 0.00 0.00 1.80; C2 -1.92 -4.01 2.85; H3 -2.88 -4.51 3.02; H4 -1.40 -3.86 3.81; H5 -1.30 -4.68 2.23; N6 -2.09 -2.74 2.12; C7 -2.43 -1.66 2.79; C8 -2.83 -1.72 4.24; H9 -3.74 -1.11 4.40; H10 -2.04 -1.30 4.89; H11 -3.05 -2.74 4.57; N12 -2.41 -0.45 2.15; C13 -2.90 0.72 2.91; H14 -2.42 0.82 3.90; H15 -2.67 1.63 2.33; H16 -4.00 0.68 3.04; H17 1.70 -0.69 1.74; H18 0.20 1.78 1.68; Ni(s) -0.85 -0.65 -0.18; Ni(s) 1.68 -0.63 0.15; Ni(s) 0.40 1.61 0.10; Ni(s) -2.03 -2.78 0.19; Ni(s) -3.21 -0.55 0.25"}}, "notes": ["AlH2* has no energy, as it relaxed to AlH* + H*.", "Past the top further bonds part, to give Al* + Me-amd* + 2 H*, so the path doesn't end at the equation's products, and any backward rate follows only from detailed balance.", "No barrier was sought between the gas and its adsorbed state."], "run_times": ["a search for a fragment's poses with the learned potential PET-MAD (82 atoms): 1,815 s on 16 vCPUs (Intel Xeon).", "a search for a step's saddles with the learned potential PET-MAD (82 atoms): 3,849 s on 16 vCPUs (AMD EPYC).", "rev-vdW-DF2 search for a saddle and its ends in our DFT code, with the learned potential PET-MAD choosing the steps, 2 runs (82 atoms): 1,912 to 2,326 s each on 16 vCPUs (AMD EPYC, Intel Xeon).", "rev-vdW-DF2 relaxation of a slab in our DFT code (64 atoms): 78 s on 16 vCPUs (AMD EPYC).", "rev-vdW-DF2 single point on a slab in our DFT code, with a search for lower electronic states, 3 runs (64 to 82 atoms): 123 to 271 s each on 16 vCPUs (AMD EPYC).", "r²SCAN+rVV10 single point on a slab in our DFT code, with a search for lower electronic states, 2 runs (64 to 82 atoms): 859 to 1,126 s each on 16 vCPUs (AMD EPYC).", "optB88-vdW single point on a slab in our DFT code, with a search for lower electronic states, 2 runs (64 to 82 atoms): 221 to 463 s each on 16 vCPUs (AMD EPYC, Intel Xeon).", "RPBE single point on a slab in our DFT code, with a search for lower electronic states, 2 runs (64 to 82 atoms): 155 to 187 s each on 16 vCPUs (AMD EPYC, Intel Xeon).", "searches for saddles and their ends with a learned potential, and not DFT (82 atoms): 32 s on one shared H100.", "rev-vdW-DF2 force constants of an adsorbate by finite differences in our DFT code, 3 runs (82 atoms): 1,064 to 1,898 s each on 16 vCPUs (AMD EPYC, Intel Xeon)."]}